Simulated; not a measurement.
{"formula": "BaCo(CO3)F2", "space_group": "P6_3", "property": "relaxed structure and formation energy", "method": {"name": "r²SCAN+U (U = 2.3 eV on Co)", "program": "dft", "known_error": "On oxides and halides with a U in our tests, it missed measured formation enthalpies by 0.03 eV per atom and volumes by 1% on average. Its competing phases and elements may have used one too. Put on one zero, their energies agreed within 0.13 meV per atom in nine of ten, but about one magnetic run in fifty ended in another state."}, "notes": ["A learned potential took the relaxation's first steps, and DFT finished it. No distortion of lower symmetry was looked for, except any that an order of spins or orbitals brings, so the crystal may be unstable against one.", "The hull is built from a list of measured and predicted phases of these elements, in the same method. Most of those were relaxed by a learned potential and then loosely by DFT, which in a few left the potential's cell as it was.", "The energies of the metals with a U, and of O₂, F₂ and Cl₂, each have a shift that is fitted to measured formation enthalpies.", "In our tests on fluorides of Cr and Co, the method favoured the metal's higher valence by about 0.2 eV per metal atom, which bears on the energy above the hull.", "A label such as F1 counts that element's sites, in the structure's order.", "Our list of phases has no other structure of this formula, so none was compared.", "Its gap is called direct or indirect in the zone of the magnetic cell, which is twice as large as the crystal's primitive cell and folds its bands.", "In our tests on oxides, the gap in r²SCAN with a U missed measured ones by 0.5 eV on average, and was about as often too wide as too narrow.", "r²SCAN+U can choose the wrong magnetic order, or give one to a crystal that really has none.", "With a U, an order of the d orbitals can distort a crystal far more than it really does."], "caution": "Some of these results are doubtful; see the notes after them.", "values": {"formation_energy_eV_per_atom": -2.515, "energy_above_hull_meV_per_atom": 11, "band_gap_eV": 3.93, "gap_is_direct": false, "least_direct_gap_eV": 3.98, "density_g_per_cm3": 4.85, "volume_Å3_per_atom": 12.59, "magnetic_order": "antiferromagnetic", "kind_of_order_is_decided_in_this_method": true, "net_moment_μB_per_formula_unit": 0.0, "dimensions_of_bonding": 3, "is_polar": true, "nearest_neighbours_Å": {"C–O": 1.28, "Co–F": 1.96, "Ba–F": 2.84}, "neighbours": {"Ba": "6 F (3 at 2.84 and 3 at 2.85 Å) and 6 O (3 at 2.88 and 3 at 3.02 Å)", "Co": "2 F at 1.96 and 2.06 Å and 3 O at 2.05 Å [CoF₂O₃ trigonal bipyramid]", "C": "3 O at 1.28 Å", "O": "1 C at 1.28 Å, 1 Co at 2.05 Å (C–O–Co 113°) and 2 Ba at 2.88 and 3.02 Å", "F1": "1 Co at 1.96 Å and 3 Ba at 2.85 Å", "F2": "1 Co at 2.06 Å and 3 Ba at 2.84 Å"}, "shortest_distances_of_other_pairs_Å": {"Ba–Co": 3.72}, "lowest_mixture_of_other_formulas": [{"formula": "CoCO3", "space_group": "R-3c", "share_of_atoms": 0.625, "formation_energy_eV_per_atom": -1.523, "structure_is_from": "the Materials Project"}, {"formula": "BaF2", "space_group": "Fm-3m", "share_of_atoms": 0.375, "formation_energy_eV_per_atom": -4.197, "structure_is_from": "the Materials Project"}], "energy_above_that_mixture_meV_per_atom": 11}, "structure": {"cell": {"a": 4.866, "c": 9.827}, "sites": [["Ba", "2a", 0, 0, 0], ["Co", "2b", "1/3", "2/3", 0.248], ["C", "2b", "1/3", "2/3", 0.7585], ["O", "6c", 0.1082, 0.3768, 0.7583], ["F", "2b", "1/3", "2/3", 0.0482], ["F", "2b", "1/3", "2/3", 0.4575]], "relaxed_in": "r²SCAN+U (U = 2.3 eV on Co)", "before_relaxation": {"source": "a calculated one from the Open Quantum Materials Database", "space_group": "P6_3/m", "cell": {"a": 4.8, "c": 9.69}, "sites": [["Ba", "2b", 0, 0, 0], ["Co", "2c", "1/3", "2/3", 0.25], ["C", "2d", "2/3", "1/3", 0.25], ["O", "6h", 0.3709, 0.1049, 0.25], ["F", "4f", "1/3", "2/3", 0.0396]]}}, "notes_on_the_results": {"notes": ["The crystal's relaxation began in space group P6_3/m with 16 atoms in the primitive cell, and didn't keep that symmetry.", "Through its 6 O and 6 F, Ba shares faces with 2 Ba, edges with 6 Ba and 6 Co, and corners with 6 C. Through its 3 O and 2 F, Co shares edges with 6 Ba, and corners with 3 C. Through its 3 O, C shares corners with 6 Ba and 3 Co.", "The formation energy is relative to bcc Ba, Co's fitted energy, graphite, O₂'s fitted energy and F₂'s fitted energy.", "Occupations of the d shells' natural orbitals, out of 1 for each spin, with U = 2.3 eV on Co: Co, majority 1.00 × 5 and minority 0.99 × 2, 0.11, 0.06 × 2.", "The electrons with a U may settle in several states, and this is the lowest that a search found in this cell. The orbitals with a U have less symmetry than the starting structure, and the atoms were free to follow."]}, "run_times": {"relaxation_and_ground_state": ["The learned potential PET-OMat, first guess at the structure, which DFT may not use (16 atoms): 8 s on 4 vCPUs (Intel Xeon).", "r²SCAN+U single point, 2 runs (16 atoms, 75 k-points): 11 s (light settings) and 23 s (spin-polarised) on 4 vCPUs (AMD EPYC).", "r²SCAN+U search for the lowest filling of the orbitals, 3 runs (spin-polarised, light settings): from 53 s (32 atoms, 12 k-points) to 1.7 min (16 atoms, 18 k-points) on 4 vCPUs (AMD EPYC), summing to 3.6 min.", "r²SCAN+U single point, 11 runs (spin-polarised): from 13 s (16 atoms, 75 k-points) to 42 s (32 atoms, 16 k-points, light settings) on 4 vCPUs (AMD EPYC), summing to 4.8 min.", "r²SCAN+U single point, 4 runs (32 atoms, spin-polarised, light settings): from 19 s (50 k-points) to 53 s (72 k-points) on 16 vCPUs (AMD EPYC), summing to 2.2 min.", "r²SCAN+U relaxation, 5 runs (spin-polarised): from 13 s (16 atoms, 75 k-points, 2 steps) to 2.6 min (32 atoms, 128 k-points, 5 steps) on 16 vCPUs (AMD EPYC), summing to 4.0 min.", "r²SCAN+U single point with band energies, 2 runs (32 atoms, 128 k-points, spin-polarised): 70 s (bands at 15 k-points) and 1.8 min (bands at 74 k-points) on 16 vCPUs (AMD EPYC).", "Together these used 3.0 vCPU-hours."]}}